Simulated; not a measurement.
{"material": "amorphous Al₀.₈Be₀.₂O₁.₄ on GaN", "family": "amorphous insulators on GaN and silicon carbide", "design": {"channel": "GaN", "host": "Al", "guest": "Be", "share": 0.2, "nitrogen": 0}, "what": "one periodic stack of amorphous Al₀.₈Be₀.₂O₁.₄ and GaN(0001), with two interfaces", "formula": "Al44Be11Ga120H18N120O86", "method": "Quenched from the melt with the learned potential PET-MAD, and partly relaxed in r²SCAN with the channel's inner planes held. The barriers use this stack's line-up, HSE06 edges for the channel, and dielectric-dependent PBE0 edges for the vibrating glass. The channel is two mirrored halves, whose backs are capped with hydrogen and face each other across a gap.", "check_against_measurements": {"summary": "Barriers for holes were compared with 18 photoemission values from three groups, mostly of simple oxides on GaN. A change of insulator within one group's values was 0.63 eV off, against 1.03 eV for predicting no change, but among the metal oxides alone it was hardly better than predicting no change. Barriers for electrons failed the same check (1.6 eV off, no better than no change), and oxynitrides, the interface's own dipole and the other properties are unchecked.", "properties": {"barrier for holes": {"bar": "missed, with an error in a change of 0.63 eV, where 0.5 was allowed and predicting no change gives 1.03", "least_change_taken_as_resolved": "0.65 eV"}}, "failed": {"barrier for electrons": "an error in a change of 1.63 eV, against a bar of 0.50 and 1.60 for predicting no change"}}, "known_limit": "Against 12 measured cases on GaN and SiC, ten of this method's conduction edges were within about 0.8 eV, as often high as low. MgO's was about 3 eV too low, and that of an oxide of Al and Ti 1.5 eV too high. So a change in the barrier for electrons between insulators was no better than predicting none.", "caveats": ["By our own rule, a cell is partly crystallised if its cations' strongest Bragg peak is over half a perfect crystal's. Glassy ones have 0.15 to 0.4 of it, and some lie between.", "The hybrid's gaps of these glasses can miss those of real films by about 2 eV either way. Silica's is 9.9 eV against a measured 8.9 (Afanas'ev and Stesmans, 2000), and MgO's barriers on GaN are 2.3 eV for holes and 0.1 for electrons, against a measured 1.2 and 2.8 (Supardan and colleagues, 2019)."], "against_photoemission": "This very pair wasn't compared. In the check's Al₂O₃ on GaN, the insulator's conduction edge over the channel's valence edge is 0.13 eV above the median of 3 series of measurements (whose values span 0.8 eV), and the barrier for holes is within 0.1 eV of the median of 2 series of measurements (whose values span 0.8 eV). This design may miss by another amount.", "quench_ps": 13.8, "partly_crystallised": false, "strongest_bragg_peak_of_the_cations": 0.2, "barriers_ev": {"electrons": 2.916, "holes": 1.259}, "r2scan_gap_at_one_k_point_ev": 1.766, "largest_force_left_ev_angstrom": 0.045, "structure_from_learned_potential": {"lattice_angstrom": [[9.567, 5.524, 0.0], [-9.567, 5.524, 0.0], [0.0, 0.0, 45.186]], "sites_fractional": [["Ga", 0.9962, 0.5003, 0.6235], ["Ga", 0.1686, 0.8346, 0.621], ["Ga", 0.0035, 0.0007, 0.6178], ["Ga", 0.1709, 0.3319, 0.6227], ["Ga", 0.3274, 0.6679, 0.6232], ["Ga", 0.3399, 0.1717, 0.6209], ["Ga", 0.5094, 0.5051, 0.6186], ["Ga", 0.6678, 0.8336, 0.6178], ["Ga", 0.4944, 0.9976, 0.623], ["Ga", 0.6679, 0.3337, 0.6205], ["Ga", 0.8371, 0.6725, 0.6195], ["Ga", 0.8335, 0.1622, 0.6193], ["N", 0.1614, 0.6638, 0.6071], ["N", 0.3338, 0.0017, 0.6068], ["N", 0.1723, 0.1703, 0.6064], ["N", 0.3354, 0.5026, 0.6094], ["N", 0.4963, 0.8323, 0.608], ["N", 0.5043, 0.3363, 0.6053], ["N", 0.6716, 0.6713, 0.6043], ["N", 0.8357, 0.9989, 0.6045], ["N", 0.6649, 0.1629, 0.6079], ["N", 0.8344, 0.5022, 0.6074], ["N", 0.0045, 0.8351, 0.6054], ["N", 0.0027, 0.335, 0.6089], ["Ga", 0.1654, 0.666, 0.564], ["Ga", 0.3333, 0.0001, 0.5637], ["Ga", 0.1682, 0.1678, 0.5633], ["Ga", 0.3332, 0.5006, 0.5643], ["Ga", 0.4985, 0.8332, 0.564], ["Ga", 0.5004, 0.3333, 0.5629], ["Ga", 0.6677, 0.6673, 0.5621], ["Ga", 0.8337, 0.9997, 0.5622], ["Ga", 0.6656, 0.1655, 0.5639], ["Ga", 0.8339, 0.5004, 0.5638], ["Ga", 0.0009, 0.8332, 0.5628], ["Ga", 0.0009, 0.3344, 0.5643], ["N", 0.0, 0.5, 0.5493], ["N", 0.1667, 0.8333, 0.5493], ["N", 0.0, 0.0, 0.5493], ["N", 0.1667, 0.3333, 0.5493], ["N", 0.3333, 0.6667, 0.5493], ["N", 0.3333, 0.1667, 0.5493], ["N", 0.5, 0.5, 0.5493], ["N", 0.6667, 0.8333, 0.5493], ["N", 0.5, 0.0, 0.5493], ["N", 0.6667, 0.3333, 0.5493], ["N", 0.8333, 0.6667, 0.5493], ["N", 0.8333, 0.1667, 0.5493], ["Ga", 0.0, 0.5, 0.506], ["Ga", 0.1667, 0.8333, 0.506], ["Ga", 0.0, 0.0, 0.506], ["Ga", 0.1667, 0.3333, 0.506], ["Ga", 0.3333, 0.6667, 0.506], ["Ga", 0.3333, 0.1667, 0.506], ["Ga", 0.5, 0.5, 0.506], ["Ga", 0.6667, 0.8333, 0.506], ["Ga", 0.5, 0.0, 0.506], ["Ga", 0.6667, 0.3333, 0.506], ["Ga", 0.8333, 0.6667, 0.506], ["Ga", 0.8333, 0.1667, 0.506], ["N", 0.1667, 0.6667, 0.4918], ["N", 0.3333, 1.0, 0.4918], ["N", 0.1667, 0.1667, 0.4918], ["N", 0.3333, 0.5, 0.4918], ["N", 0.5, 0.8333, 0.4918], ["N", 0.5, 0.3333, 0.4918], ["N", 0.6667, 0.6667, 0.4918], ["N", 0.8333, 1.0, 0.4918], ["N", 0.6667, 0.1667, 0.4918], ["N", 0.8333, 0.5, 0.4918], ["N", 0.0, 0.8333, 0.4918], ["N", 1.0, 0.3333, 0.4918], ["Ga", 0.1667, 0.6667, 0.4485], ["Ga", 0.3333, 1.0, 0.4485], ["Ga", 0.1667, 0.1667, 0.4485], ["Ga", 0.3333, 0.5, 0.4485], ["Ga", 0.5, 0.8333, 0.4485], ["Ga", 0.5, 0.3333, 0.4485], ["Ga", 0.6667, 0.6667, 0.4485], ["Ga", 0.8333, 1.0, 0.4485], ["Ga", 0.6667, 0.1667, 0.4485], ["Ga", 0.8333, 0.5, 0.4485], ["Ga", 0.0, 0.8333, 0.4485], ["Ga", 1.0, 0.3333, 0.4485], ["N", 0.0, 0.5, 0.4343], ["N", 0.1667, 0.8333, 0.4343], ["N", 0.0, 0.0, 0.4343], ["N", 0.1667, 0.3333, 0.4343], ["N", 0.3333, 0.6667, 0.4343], ["N", 0.3333, 0.1667, 0.4343], ["N", 0.5, 0.5, 0.4343], ["N", 0.6667, 0.8333, 0.4343], ["N", 0.5, 0.0, 0.4343], ["N", 0.6667, 0.3333, 0.4343], ["N", 0.8333, 0.6667, 0.4343], ["N", 0.8333, 0.1667, 0.4343], ["Ga", 0.0, 0.5, 0.391], ["Ga", 0.1667, 0.8333, 0.391], ["Ga", 0.0, 0.0, 0.391], ["Ga", 0.1667, 0.3333, 0.391], ["Ga", 0.3333, 0.6667, 0.391], ["Ga", 0.3333, 0.1667, 0.391], ["Ga", 0.5, 0.5, 0.391], ["Ga", 0.6667, 0.8333, 0.391], ["Ga", 0.5, 0.0, 0.391], ["Ga", 0.6667, 0.3333, 0.391], ["Ga", 0.8333, 0.6667, 0.391], ["Ga", 0.8333, 0.1667, 0.391], ["N", 0.1667, 0.6667, 0.3769], ["N", 0.3333, 1.0, 0.3769], ["N", 0.1667, 0.1667, 0.3769], ["N", 0.3333, 0.5, 0.3769], ["N", 0.5, 0.8333, 0.3769], ["N", 0.5, 0.3333, 0.3769], ["N", 0.6667, 0.6667, 0.3769], ["N", 0.8333, 1.0, 0.3769], ["N", 0.6667, 0.1667, 0.3769], ["N", 0.8333, 0.5, 0.3769], ["N", 0.0, 0.8333, 0.3769], ["N", 1.0, 0.3333, 0.3769], ["H", 0.3333, 1.0, 0.3543], ["H", 0.1667, 0.1667, 0.3543], ["H", 0.3333, 0.5, 0.3543], ["H", 0.5, 0.8333, 0.3543], ["H", 0.6667, 0.6667, 0.3543], ["H", 0.6667, 0.1667, 0.3543], ["H", 0.8333, 0.5, 0.3543], ["H", 0.0, 0.8333, 0.3543], ["H", 1.0, 0.3333, 0.3543], ["Ga", 0.0068, 0.502, 0.0007], ["Ga", 0.1664, 0.8279, 0.9986], ["Ga", 0.0016, 0.9977, 0.9993], ["Ga", 0.1651, 0.3317, 0.9994], ["Ga", 0.3383, 0.6697, 0.003], ["Ga", 0.3324, 0.1664, 0.0006], ["Ga", 0.5026, 0.5036, 0.9991], ["Ga", 0.6706, 0.8358, 0.9987], ["Ga", 0.503, 0.9947, 0.0008], ["Ga", 0.6654, 0.3307, 0.0037], ["Ga", 0.8353, 0.6724, 0.9997], ["Ga", 0.8366, 0.1688, 0.0012], ["N", 0.1693, 0.6683, 0.0156], ["N", 0.334, 0.9979, 0.012], ["N", 0.1669, 0.1665, 0.0141], ["N", 0.3331, 0.497, 0.0132], ["N", 0.5072, 0.8341, 0.016], ["N", 0.4983, 0.3345, 0.0147], ["N", 0.6673, 0.6677, 0.0138], ["N", 0.8368, 0.0015, 0.0136], ["N", 0.6681, 0.1645, 0.0156], ["N", 0.8359, 0.5022, 0.0127], ["N", 0.0054, 0.8346, 0.0145], ["N", 0.0025, 0.3337, 0.015], ["Ga", 0.1669, 0.6674, 0.058], ["Ga", 0.3331, 0.9991, 0.0568], ["Ga", 0.1662, 0.1665, 0.0573], ["Ga", 0.3332, 0.499, 0.0572], ["Ga", 0.5019, 0.8339, 0.0582], ["Ga", 0.4991, 0.3338, 0.0578], ["Ga", 0.6667, 0.6671, 0.0571], ["Ga", 0.8337, 0.9998, 0.0571], ["Ga", 0.667, 0.1657, 0.0582], ["Ga", 0.8346, 0.5013, 0.0572], ["Ga", 0.0013, 0.8339, 0.0573], ["Ga", 0.0006, 0.3334, 0.0578], ["N", 0.0, 0.5, 0.0716], ["N", 0.1667, 0.8333, 0.0716], ["N", 0.0, 0.0, 0.0716], ["N", 0.1667, 0.3333, 0.0716], ["N", 0.3333, 0.6667, 0.0716], ["N", 0.3333, 0.1667, 0.0716], ["N", 0.5, 0.5, 0.0716], ["N", 0.6667, 0.8333, 0.0716], ["N", 0.5, 0.0, 0.0716], ["N", 0.6667, 0.3333, 0.0716], ["N", 0.8333, 0.6667, 0.0716], ["N", 0.8333, 0.1667, 0.0716], ["Ga", 0.0, 0.5, 0.115], ["Ga", 0.1667, 0.8333, 0.115], ["Ga", 0.0, 0.0, 0.115], ["Ga", 0.1667, 0.3333, 0.115], ["Ga", 0.3333, 0.6667, 0.115], ["Ga", 0.3333, 0.1667, 0.115], ["Ga", 0.5, 0.5, 0.115], ["Ga", 0.6667, 0.8333, 0.115], ["Ga", 0.5, 0.0, 0.115], ["Ga", 0.6667, 0.3333, 0.115], ["Ga", 0.8333, 0.6667, 0.115], ["Ga", 0.8333, 0.1667, 0.115], ["N", 0.1667, 0.6667, 0.1291], ["N", 0.3333, 1.0, 0.1291], ["N", 0.1667, 0.1667, 0.1291], ["N", 0.3333, 0.5, 0.1291], ["N", 0.5, 0.8333, 0.1291], ["N", 0.5, 0.3333, 0.1291], ["N", 0.6667, 0.6667, 0.1291], ["N", 0.8333, 1.0, 0.1291], ["N", 0.6667, 0.1667, 0.1291], ["N", 0.8333, 0.5, 0.1291], ["N", 0.0, 0.8333, 0.1291], ["N", 1.0, 0.3333, 0.1291], ["Ga", 0.1667, 0.6667, 0.1724], ["Ga", 0.3333, 1.0, 0.1724], ["Ga", 0.1667, 0.1667, 0.1724], ["Ga", 0.3333, 0.5, 0.1724], ["Ga", 0.5, 0.8333, 0.1724], ["Ga", 0.5, 0.3333, 0.1724], ["Ga", 0.6667, 0.6667, 0.1724], ["Ga", 0.8333, 1.0, 0.1724], ["Ga", 0.6667, 0.1667, 0.1724], ["Ga", 0.8333, 0.5, 0.1724], ["Ga", 0.0, 0.8333, 0.1724], ["Ga", 1.0, 0.3333, 0.1724], ["N", 0.0, 0.5, 0.1866], ["N", 0.1667, 0.8333, 0.1866], ["N", 0.0, 0.0, 0.1866], ["N", 0.1667, 0.3333, 0.1866], ["N", 0.3333, 0.6667, 0.1866], ["N", 0.3333, 0.1667, 0.1866], ["N", 0.5, 0.5, 0.1866], ["N", 0.6667, 0.8333, 0.1866], ["N", 0.5, 0.0, 0.1866], ["N", 0.6667, 0.3333, 0.1866], ["N", 0.8333, 0.6667, 0.1866], ["N", 0.8333, 0.1667, 0.1866], ["Ga", 0.0, 0.5, 0.2299], ["Ga", 0.1667, 0.8333, 0.2299], ["Ga", 0.0, 0.0, 0.2299], ["Ga", 0.1667, 0.3333, 0.2299], ["Ga", 0.3333, 0.6667, 0.2299], ["Ga", 0.3333, 0.1667, 0.2299], ["Ga", 0.5, 0.5, 0.2299], ["Ga", 0.6667, 0.8333, 0.2299], ["Ga", 0.5, 0.0, 0.2299], ["Ga", 0.6667, 0.3333, 0.2299], ["Ga", 0.8333, 0.6667, 0.2299], ["Ga", 0.8333, 0.1667, 0.2299], ["N", 0.1667, 0.6667, 0.2441], ["N", 0.3333, 1.0, 0.2441], ["N", 0.1667, 0.1667, 0.2441], ["N", 0.3333, 0.5, 0.2441], ["N", 0.5, 0.8333, 0.2441], ["N", 0.5, 0.3333, 0.2441], ["N", 0.6667, 0.6667, 0.2441], ["N", 0.8333, 1.0, 0.2441], ["N", 0.6667, 0.1667, 0.2441], ["N", 0.8333, 0.5, 0.2441], ["N", 0.0, 0.8333, 0.2441], ["N", 1.0, 0.3333, 0.2441], ["H", 0.3333, 1.0, 0.2666], ["H", 0.1667, 0.1667, 0.2666], ["H", 0.3333, 0.5, 0.2666], ["H", 0.5, 0.8333, 0.2666], ["H", 0.6667, 0.6667, 0.2666], ["H", 0.6667, 0.1667, 0.2666], ["H", 0.8333, 0.5, 0.2666], ["H", 0.0, 0.8333, 0.2666], ["H", 1.0, 0.3333, 0.2666], ["O", 0.0835, 0.6535, 0.7728], ["Al", 0.4787, 0.7393, 0.7854], ["Al", 0.2072, 0.6122, 0.8403], ["Al", 0.5888, 0.2671, 0.89], ["O", 0.4121, 0.1666, 0.8806], ["O", 0.1526, 0.4658, 0.8195], ["O", 0.3519, 0.7917, 0.9134], ["O", 0.616, 0.8062, 0.8549], ["Al", 0.7753, 0.9592, 0.845], ["Al", 0.9973, 0.1416, 0.675], ["O", 0.8386, 0.1152, 0.6586], ["O", 0.1612, 0.1447, 0.9049], ["O", 0.969, 0.0196, 0.7623], ["O", 0.9876, 0.8749, 0.7116], ["Be", 0.4141, 0.9058, 0.824], ["Al", 0.5494, 0.382, 0.6804], ["O", 0.3162, 0.6103, 0.768], ["O", 0.2323, 0.2424, 0.7302], ["O", 0.6792, 0.8462, 0.9579], ["Be", 0.5642, 0.6599, 0.8401], ["O", 0.8183, 0.6138, 0.8638], ["O", 0.6146, 0.2797, 0.9641], ["O", 0.5565, 0.3606, 0.809], ["O", 0.8403, 0.5483, 0.8135], ["Be", 0.721, 0.974, 0.6727], ["O", 0.4086, 0.7792, 0.7155], ["Al", 0.8166, 0.8498, 0.9341], ["O", 0.9705, 0.8372, 0.9095], ["O", 0.7215, 0.6845, 0.912], ["Al", 0.6626, 0.1635, 0.9484], ["O", 0.8445, 0.6907, 0.7579], ["O", 0.3831, 0.4456, 0.8965], ["Al", 0.5124, 0.1883, 0.7975], ["O", 0.6669, 0.1895, 0.9106], ["Al", 0.9903, 0.736, 0.9376], ["O", 0.6586, 0.1623, 0.8062], ["Al", 0.776, 0.106, 0.8984], ["O", 0.525, 0.8918, 0.8059], ["O", 0.2958, 0.3549, 0.7931], ["O", 0.8582, 0.7251, 0.9607], ["O", 0.1463, 0.7825, 0.9567], ["Be", 0.0624, 0.9657, 0.8353], ["O", 0.8572, 0.7214, 0.6599], ["O", 0.0516, 0.5831, 0.86], ["O", 0.9357, 0.5914, 0.9139], ["O", 0.6755, 0.3365, 0.6613], ["Al", 0.9011, 0.5782, 0.7764], ["Al", 0.3397, 0.0236, 0.8563], ["O", 0.2633, 0.767, 0.8203], ["O", 0.9597, 0.1464, 0.7117], ["O", 0.0548, 0.5052, 0.9616], ["Al", 0.5492, 0.5513, 0.9184], ["O", 0.4593, 0.9817, 0.6642], ["O", 0.1718, 0.0051, 0.8628], ["O", 0.3193, 0.9783, 0.7095], ["O", 0.1559, 0.6914, 0.7109], ["Al", 0.6935, 0.6882, 0.6754], ["Be", 0.2214, 0.2418, 0.8201], ["Al", 0.3287, 0.5713, 0.8999], ["O", 0.2896, 0.28, 0.8508], ["O", 0.612, 0.8464, 0.7603], ["O", 0.2795, 0.6728, 0.6624], ["O", 0.5773, 0.529, 0.6568], ["Al", 0.4269, 0.3023, 0.735], ["Al", 0.3088, 0.996, 0.7481], ["O", 0.3248, 0.1941, 0.9584], ["Al", 0.6872, 0.4687, 0.8387], ["Al", 0.9991, 0.4934, 0.8951], ["Al", 0.6811, 0.0166, 0.7852], ["Al", 0.9797, 0.872, 0.7491], ["Al", 0.0191, 0.8577, 0.6761], ["O", 0.6736, 0.8277, 0.659], ["O", 0.0538, 0.8195, 0.8211], ["O", 0.4211, 0.1694, 0.7622], ["Al", 0.3095, 0.8263, 0.6879], ["O", 0.4837, 0.6705, 0.9199], ["O", 0.4332, 0.4161, 0.7023], ["O", 0.5419, 0.4658, 0.7555], ["O", 0.1293, 0.2965, 0.9573], ["O", 0.7269, 0.5098, 0.703], ["O", 0.6157, 0.9406, 0.9065], ["Al", 0.1374, 0.558, 0.6868], ["O", 0.541, 0.9954, 0.9607], ["O", 0.8739, 0.0124, 0.9093], ["O", 0.1618, 0.844, 0.6619], ["O", 0.6539, 0.7067, 0.7129], ["O", 0.1619, 0.5302, 0.9138], ["O", 0.3481, 0.6488, 0.8648], ["Al", 0.0059, 0.3438, 0.9427], ["Al", 0.1562, 0.1581, 0.9432], ["Al", 0.2545, 0.7033, 0.7441], ["O", 0.6869, 0.9832, 0.7041], ["O", 0.6849, 0.3156, 0.8561], ["O", 0.4374, 0.9386, 0.859], ["Al", 0.8779, 0.3115, 0.7506], ["O", 0.0153, 0.0051, 0.9587], ["O", 0.1432, 0.9228, 0.7653], ["Al", 0.1786, 0.8178, 0.7926], ["O", 0.0471, 0.3217, 0.7625], ["Be", 0.9595, 0.0442, 0.7958], ["O", 0.1848, 0.4637, 0.709], ["O", 0.8192, 0.4204, 0.7599], ["Al", 0.1963, 0.4424, 0.7849], ["O", 0.7661, 0.1109, 0.8584], ["O", 0.3929, 0.2079, 0.66], ["O", 0.3606, 0.7102, 0.9641], ["O", 0.5546, 0.5174, 0.8508], ["O", 0.0944, 0.0964, 0.8138], ["O", 0.5149, 0.4851, 0.9582], ["O", 0.5174, 0.2487, 0.7088], ["Al", 0.4323, 0.1067, 0.6846], ["Be", 0.7978, 0.1237, 0.7187], ["Al", 0.6937, 0.5902, 0.7344], ["O", 0.3301, 0.8648, 0.7648], ["Al", 0.9609, 0.6604, 0.8406], ["O", 0.8118, 0.0052, 0.8071], ["Al", 0.5826, 0.8237, 0.7224], ["O", 0.9325, 0.3105, 0.9058], ["O", 0.8371, 0.2938, 0.7112], ["O", 0.1578, 0.2943, 0.6645], ["Al", 0.8099, 0.4083, 0.6889], ["Al", 0.5148, 0.8331, 0.9385], ["O", 0.0201, 0.0074, 0.6591], ["O", 0.8367, 0.2129, 0.9604], ["Be", 0.2639, 0.1711, 0.877], ["O", 0.575, 0.3894, 0.9131], ["Al", 0.4821, 0.4567, 0.7932], ["Al", 0.4823, 0.8325, 0.8801], ["Be", 0.4076, 0.4132, 0.8644], ["Al", 0.498, 0.3242, 0.9477], ["Be", 0.7077, 0.1951, 0.8397], ["Al", 0.2585, 0.366, 0.6997], ["O", 0.376, 0.0418, 0.8171], ["O", 0.9752, 0.4892, 0.6663], ["O", 0.7712, 0.1287, 0.7543], ["O", 0.5251, 0.629, 0.8054], ["Al", 0.2208, 0.6798, 0.9407], ["Be", 0.8372, 0.6691, 0.8956], ["Al", 0.0107, 0.9927, 0.8895], ["Al", 0.0595, 0.1809, 0.7438], ["O", 0.924, 0.9456, 0.8547]]}, "structure_after_r2scan": {"lattice_angstrom": [[9.567, 5.524, 0.0], [-9.567, 5.524, 0.0], [0.0, 0.0, 45.186]], "sites_fractional": [["Ga", 0.9947, 0.4992, 0.6237], ["Ga", 0.1663, 0.8333, 0.6212], ["Ga", 0.0017, 0.9991, 0.6181], ["Ga", 0.1688, 0.3301, 0.6228], ["Ga", 0.3255, 0.6666, 0.6235], ["Ga", 0.3381, 0.1701, 0.6208], ["Ga", 0.5074, 0.5033, 0.6188], ["Ga", 0.6663, 0.8321, 0.618], ["Ga", 0.4923, 0.9964, 0.6232], ["Ga", 0.6664, 0.3328, 0.6208], ["Ga", 0.835, 0.6709, 0.6197], ["Ga", 0.8316, 0.1609, 0.6195], ["N", 0.16, 0.663, 0.6071], ["N", 0.332, 0.0001, 0.6067], ["N", 0.1705, 0.1688, 0.6065], ["N", 0.3336, 0.5011, 0.6094], ["N", 0.4948, 0.8313, 0.608], ["N", 0.5031, 0.3352, 0.6053], ["N", 0.6699, 0.6697, 0.6044], ["N", 0.8342, 0.9976, 0.6045], ["N", 0.6634, 0.1621, 0.608], ["N", 0.8331, 0.5011, 0.6074], ["N", 0.0025, 0.8338, 0.6054], ["N", 0.001, 0.3338, 0.6089], ["Ga", 0.1652, 0.6661, 0.5641], ["Ga", 0.3331, 1.0, 0.5638], ["Ga", 0.168, 0.1676, 0.5634], ["Ga", 0.333, 0.5005, 0.5645], ["Ga", 0.4983, 0.8332, 0.5642], ["Ga", 0.5005, 0.3333, 0.563], ["Ga", 0.6676, 0.6672, 0.5623], ["Ga", 0.8336, 0.9996, 0.5623], ["Ga", 0.6653, 0.1654, 0.5641], ["Ga", 0.8339, 0.5003, 0.5639], ["Ga", 0.0008, 0.8333, 0.5629], ["Ga", 0.0008, 0.3343, 0.5645], ["N", 0.0, 0.5, 0.5493], ["N", 0.1667, 0.8333, 0.5493], ["N", 0.0, 0.0, 0.5493], ["N", 0.1667, 0.3333, 0.5493], ["N", 0.3333, 0.6667, 0.5493], ["N", 0.3333, 0.1667, 0.5493], ["N", 0.5, 0.5, 0.5493], ["N", 0.6667, 0.8333, 0.5493], ["N", 0.5, 0.0, 0.5493], ["N", 0.6667, 0.3333, 0.5493], ["N", 0.8333, 0.6667, 0.5493], ["N", 0.8333, 0.1667, 0.5493], ["Ga", 0.0, 0.5, 0.506], ["Ga", 0.1667, 0.8333, 0.506], ["Ga", 0.0, 0.0, 0.506], ["Ga", 0.1667, 0.3333, 0.506], ["Ga", 0.3333, 0.6667, 0.506], ["Ga", 0.3333, 0.1667, 0.506], ["Ga", 0.5, 0.5, 0.506], ["Ga", 0.6667, 0.8333, 0.506], ["Ga", 0.5, 0.0, 0.506], ["Ga", 0.6667, 0.3333, 0.506], ["Ga", 0.8333, 0.6667, 0.506], ["Ga", 0.8333, 0.1667, 0.506], ["N", 0.1667, 0.6667, 0.4918], ["N", 0.3333, 1.0, 0.4918], ["N", 0.1667, 0.1667, 0.4918], ["N", 0.3333, 0.5, 0.4918], ["N", 0.5, 0.8333, 0.4918], ["N", 0.5, 0.3333, 0.4918], ["N", 0.6667, 0.6667, 0.4918], ["N", 0.8333, 1.0, 0.4918], ["N", 0.6667, 0.1667, 0.4918], ["N", 0.8333, 0.5, 0.4918], ["N", 0.0, 0.8333, 0.4918], ["N", 1.0, 0.3333, 0.4918], ["Ga", 0.1667, 0.6667, 0.4485], ["Ga", 0.3333, 1.0, 0.4485], ["Ga", 0.1667, 0.1667, 0.4485], ["Ga", 0.3333, 0.5, 0.4485], ["Ga", 0.5, 0.8333, 0.4485], ["Ga", 0.5, 0.3333, 0.4485], ["Ga", 0.6667, 0.6667, 0.4485], ["Ga", 0.8333, 1.0, 0.4485], ["Ga", 0.6667, 0.1667, 0.4485], ["Ga", 0.8333, 0.5, 0.4485], ["Ga", 0.0, 0.8333, 0.4485], ["Ga", 1.0, 0.3333, 0.4485], ["N", 0.0, 0.5, 0.4343], ["N", 0.1667, 0.8333, 0.4343], ["N", 0.0, 0.0, 0.4343], ["N", 0.1667, 0.3333, 0.4343], ["N", 0.3333, 0.6667, 0.4343], ["N", 0.3333, 0.1667, 0.4343], ["N", 0.5, 0.5, 0.4343], ["N", 0.6667, 0.8333, 0.4343], ["N", 0.5, 0.0, 0.4343], ["N", 0.6667, 0.3333, 0.4343], ["N", 0.8333, 0.6667, 0.4343], ["N", 0.8333, 0.1667, 0.4343], ["Ga", 0.0, 0.5, 0.391], ["Ga", 0.1667, 0.8333, 0.391], ["Ga", 0.0, 0.0, 0.391], ["Ga", 0.1667, 0.3333, 0.391], ["Ga", 0.3333, 0.6667, 0.391], ["Ga", 0.3333, 0.1667, 0.391], ["Ga", 0.5, 0.5, 0.391], ["Ga", 0.6667, 0.8333, 0.391], ["Ga", 0.5, 0.0, 0.391], ["Ga", 0.6667, 0.3333, 0.391], ["Ga", 0.8333, 0.6667, 0.391], ["Ga", 0.8333, 0.1667, 0.391], ["N", 0.1667, 0.6667, 0.3769], ["N", 0.3333, 1.0, 0.3769], ["N", 0.1667, 0.1667, 0.3769], ["N", 0.3333, 0.5, 0.3769], ["N", 0.5, 0.8333, 0.3769], ["N", 0.5, 0.3333, 0.3769], ["N", 0.6667, 0.6667, 0.3769], ["N", 0.8333, 1.0, 0.3769], ["N", 0.6667, 0.1667, 0.3769], ["N", 0.8333, 0.5, 0.3769], ["N", 0.0, 0.8333, 0.3769], ["N", 1.0, 0.3333, 0.3769], ["H", 0.3333, 1.0, 0.3543], ["H", 0.1667, 0.1667, 0.3543], ["H", 0.3333, 0.5, 0.3543], ["H", 0.5, 0.8333, 0.3543], ["H", 0.6667, 0.6667, 0.3543], ["H", 0.6667, 0.1667, 0.3543], ["H", 0.8333, 0.5, 0.3543], ["H", 0.0, 0.8333, 0.3543], ["H", 1.0, 0.3333, 0.3543], ["Ga", 0.0051, 0.5019, 0.0006], ["Ga", 0.164, 0.8275, 0.9986], ["Ga", 0.0007, 0.9982, 0.9993], ["Ga", 0.1629, 0.3313, 0.999], ["Ga", 0.3361, 0.6695, 0.0027], ["Ga", 0.3305, 0.1668, 0.0003], ["Ga", 0.5011, 0.5036, 0.9987], ["Ga", 0.6683, 0.8355, 0.9983], ["Ga", 0.5014, 0.9948, 0.0006], ["Ga", 0.6637, 0.331, 0.0033], ["Ga", 0.8336, 0.6729, 0.9996], ["Ga", 0.835, 0.1693, 0.001], ["N", 0.1678, 0.6684, 0.0156], ["N", 0.3324, 0.9983, 0.0119], ["N", 0.166, 0.1674, 0.0142], ["N", 0.3315, 0.497, 0.013], ["N", 0.5055, 0.8341, 0.0158], ["N", 0.4968, 0.3347, 0.0146], ["N", 0.6655, 0.6678, 0.0138], ["N", 0.8352, 0.0016, 0.0133], ["N", 0.6666, 0.165, 0.0155], ["N", 0.8342, 0.5023, 0.0126], ["N", 0.0039, 0.8347, 0.0146], ["N", 0.0012, 0.3336, 0.015], ["Ga", 0.1667, 0.6675, 0.0579], ["Ga", 0.3328, 0.9992, 0.0566], ["Ga", 0.1661, 0.1668, 0.0572], ["Ga", 0.333, 0.4988, 0.0569], ["Ga", 0.5018, 0.8339, 0.058], ["Ga", 0.4988, 0.3338, 0.0576], ["Ga", 0.6663, 0.6671, 0.0569], ["Ga", 0.8334, 0.9997, 0.0568], ["Ga", 0.6668, 0.1658, 0.0581], ["Ga", 0.8343, 0.5014, 0.057], ["Ga", 0.0011, 0.8339, 0.0573], ["Ga", 0.0005, 0.3333, 0.0577], ["N", 0.0, 0.5, 0.0716], ["N", 0.1667, 0.8333, 0.0716], ["N", 0.0, 0.0, 0.0716], ["N", 0.1667, 0.3333, 0.0716], ["N", 0.3333, 0.6667, 0.0716], ["N", 0.3333, 0.1667, 0.0716], ["N", 0.5, 0.5, 0.0716], ["N", 0.6667, 0.8333, 0.0716], ["N", 0.5, 0.0, 0.0716], ["N", 0.6667, 0.3333, 0.0716], ["N", 0.8333, 0.6667, 0.0716], ["N", 0.8333, 0.1667, 0.0716], ["Ga", 0.0, 0.5, 0.115], ["Ga", 0.1667, 0.8333, 0.115], ["Ga", 0.0, 0.0, 0.115], ["Ga", 0.1667, 0.3333, 0.115], ["Ga", 0.3333, 0.6667, 0.115], ["Ga", 0.3333, 0.1667, 0.115], ["Ga", 0.5, 0.5, 0.115], ["Ga", 0.6667, 0.8333, 0.115], ["Ga", 0.5, 0.0, 0.115], ["Ga", 0.6667, 0.3333, 0.115], ["Ga", 0.8333, 0.6667, 0.115], ["Ga", 0.8333, 0.1667, 0.115], ["N", 0.1667, 0.6667, 0.1291], ["N", 0.3333, 1.0, 0.1291], ["N", 0.1667, 0.1667, 0.1291], ["N", 0.3333, 0.5, 0.1291], ["N", 0.5, 0.8333, 0.1291], ["N", 0.5, 0.3333, 0.1291], ["N", 0.6667, 0.6667, 0.1291], ["N", 0.8333, 1.0, 0.1291], ["N", 0.6667, 0.1667, 0.1291], ["N", 0.8333, 0.5, 0.1291], ["N", 0.0, 0.8333, 0.1291], ["N", 1.0, 0.3333, 0.1291], ["Ga", 0.1667, 0.6667, 0.1724], ["Ga", 0.3333, 1.0, 0.1724], ["Ga", 0.1667, 0.1667, 0.1724], ["Ga", 0.3333, 0.5, 0.1724], ["Ga", 0.5, 0.8333, 0.1724], ["Ga", 0.5, 0.3333, 0.1724], ["Ga", 0.6667, 0.6667, 0.1724], ["Ga", 0.8333, 1.0, 0.1724], ["Ga", 0.6667, 0.1667, 0.1724], ["Ga", 0.8333, 0.5, 0.1724], ["Ga", 0.0, 0.8333, 0.1724], ["Ga", 1.0, 0.3333, 0.1724], ["N", 0.0, 0.5, 0.1866], ["N", 0.1667, 0.8333, 0.1866], ["N", 0.0, 0.0, 0.1866], ["N", 0.1667, 0.3333, 0.1866], ["N", 0.3333, 0.6667, 0.1866], ["N", 0.3333, 0.1667, 0.1866], ["N", 0.5, 0.5, 0.1866], ["N", 0.6667, 0.8333, 0.1866], ["N", 0.5, 0.0, 0.1866], ["N", 0.6667, 0.3333, 0.1866], ["N", 0.8333, 0.6667, 0.1866], ["N", 0.8333, 0.1667, 0.1866], ["Ga", 0.0, 0.5, 0.2299], ["Ga", 0.1667, 0.8333, 0.2299], ["Ga", 0.0, 0.0, 0.2299], ["Ga", 0.1667, 0.3333, 0.2299], ["Ga", 0.3333, 0.6667, 0.2299], ["Ga", 0.3333, 0.1667, 0.2299], ["Ga", 0.5, 0.5, 0.2299], ["Ga", 0.6667, 0.8333, 0.2299], ["Ga", 0.5, 0.0, 0.2299], ["Ga", 0.6667, 0.3333, 0.2299], ["Ga", 0.8333, 0.6667, 0.2299], ["Ga", 0.8333, 0.1667, 0.2299], ["N", 0.1667, 0.6667, 0.2441], ["N", 0.3333, 1.0, 0.2441], ["N", 0.1667, 0.1667, 0.2441], ["N", 0.3333, 0.5, 0.2441], ["N", 0.5, 0.8333, 0.2441], ["N", 0.5, 0.3333, 0.2441], ["N", 0.6667, 0.6667, 0.2441], ["N", 0.8333, 1.0, 0.2441], ["N", 0.6667, 0.1667, 0.2441], ["N", 0.8333, 0.5, 0.2441], ["N", 0.0, 0.8333, 0.2441], ["N", 1.0, 0.3333, 0.2441], ["H", 0.3333, 1.0, 0.2666], ["H", 0.1667, 0.1667, 0.2666], ["H", 0.3333, 0.5, 0.2666], ["H", 0.5, 0.8333, 0.2666], ["H", 0.6667, 0.6667, 0.2666], ["H", 0.6667, 0.1667, 0.2666], ["H", 0.8333, 0.5, 0.2666], ["H", 0.0, 0.8333, 0.2666], ["H", 1.0, 0.3333, 0.2666], ["O", 0.0759, 0.6497, 0.7725], ["Al", 0.4729, 0.7344, 0.7853], ["Al", 0.1995, 0.6085, 0.8399], ["Al", 0.5813, 0.2616, 0.8896], ["O", 0.4042, 0.1598, 0.8808], ["O", 0.1443, 0.4612, 0.8195], ["O", 0.3467, 0.7945, 0.9137], ["O", 0.6085, 0.8004, 0.8546], ["Al", 0.7669, 0.9538, 0.8445], ["Al", 0.9926, 0.1382, 0.6752], ["O", 0.8342, 0.1117, 0.6586], ["O", 0.1541, 0.1423, 0.9045], ["O", 0.9616, 0.0152, 0.7621], ["O", 0.9774, 0.8676, 0.7116], ["Be", 0.4068, 0.9004, 0.8236], ["Al", 0.5448, 0.3783, 0.6806], ["O", 0.3091, 0.6061, 0.768], ["O", 0.2252, 0.2364, 0.73], ["O", 0.6721, 0.8419, 0.9575], ["Be", 0.5584, 0.6549, 0.8399], ["O", 0.8111, 0.6081, 0.8639], ["O", 0.6107, 0.2792, 0.964], ["O", 0.5483, 0.3558, 0.809], ["O", 0.8323, 0.5444, 0.8133], ["Be", 0.7162, 0.9705, 0.6728], ["O", 0.4026, 0.7758, 0.7156], ["Al", 0.807, 0.845, 0.9331], ["O", 0.9626, 0.8363, 0.9096], ["O", 0.714, 0.6798, 0.9118], ["Al", 0.6599, 0.1638, 0.9482], ["O", 0.8369, 0.6868, 0.758], ["O", 0.375, 0.4392, 0.8966], ["Al", 0.5046, 0.1837, 0.7975], ["O", 0.661, 0.186, 0.9104], ["Al", 0.9862, 0.7378, 0.9376], ["O", 0.6509, 0.1576, 0.8058], ["Al", 0.7681, 0.1016, 0.8978], ["O", 0.5178, 0.8864, 0.8056], ["O", 0.2883, 0.3507, 0.7929], ["O", 0.8539, 0.7254, 0.9608], ["O", 0.1412, 0.7818, 0.957], ["Be", 0.055, 0.9619, 0.8351], ["O", 0.8529, 0.718, 0.6599], ["O", 0.045, 0.5811, 0.8597], ["O", 0.9325, 0.5929, 0.914], ["O", 0.6722, 0.3347, 0.6614], ["Al", 0.8938, 0.5742, 0.7763], ["Al", 0.3321, 0.0177, 0.8561], ["O", 0.2549, 0.7628, 0.8201], ["O", 0.9536, 0.1415, 0.7117], ["O", 0.0516, 0.5048, 0.9617], ["Al", 0.5415, 0.5484, 0.9178], ["O", 0.4531, 0.978, 0.6641], ["O", 0.1643, 0.0004, 0.8627], ["O", 0.3125, 0.9737, 0.7095], ["O", 0.15, 0.6868, 0.7109], ["Al", 0.6896, 0.6848, 0.6757], ["Be", 0.2145, 0.2372, 0.8198], ["Al", 0.3199, 0.5637, 0.8993], ["O", 0.2838, 0.275, 0.8506], ["O", 0.6055, 0.8416, 0.7601], ["O", 0.2743, 0.6689, 0.6625], ["O", 0.5731, 0.526, 0.657], ["Al", 0.4206, 0.2976, 0.7349], ["Al", 0.3015, 0.9921, 0.7481], ["O", 0.3217, 0.195, 0.9583], ["Al", 0.6798, 0.4635, 0.8385], ["Al", 0.9937, 0.4936, 0.8948], ["Al", 0.6735, 0.0118, 0.7849], ["Al", 0.9719, 0.8675, 0.7491], ["Al", 0.0141, 0.8541, 0.6763], ["O", 0.6705, 0.8246, 0.659], ["O", 0.0448, 0.8158, 0.8207], ["O", 0.4141, 0.1652, 0.7621], ["Al", 0.3042, 0.8221, 0.6882], ["O", 0.4752, 0.6676, 0.9189], ["O", 0.4275, 0.4112, 0.7022], ["O", 0.5355, 0.4614, 0.7553], ["O", 0.1254, 0.2963, 0.9571], ["O", 0.7212, 0.5061, 0.7031], ["O", 0.6094, 0.9364, 0.906], ["Al", 0.1325, 0.5535, 0.6871], ["O", 0.5396, 0.9956, 0.9607], ["O", 0.8673, 0.011, 0.9095], ["O", 0.1569, 0.8411, 0.6619], ["O", 0.6472, 0.7022, 0.7129], ["O", 0.1563, 0.5293, 0.9138], ["O", 0.3387, 0.6442, 0.8648], ["Al", 0.0025, 0.3449, 0.9422], ["Al", 0.1528, 0.1581, 0.9427], ["Al", 0.2474, 0.6996, 0.7444], ["O", 0.6807, 0.979, 0.704], ["O", 0.6768, 0.3098, 0.8558], ["O", 0.4297, 0.9329, 0.8587], ["Al", 0.8701, 0.3071, 0.7508], ["O", 0.0168, 0.0063, 0.9591], ["O", 0.1355, 0.9187, 0.765], ["Al", 0.1704, 0.8138, 0.7924], ["O", 0.0398, 0.3171, 0.7625], ["Be", 0.9522, 0.0401, 0.7957], ["O", 0.1796, 0.459, 0.7091], ["O", 0.8113, 0.4161, 0.7599], ["Al", 0.1888, 0.4381, 0.7849], ["O", 0.758, 0.1054, 0.8581], ["O", 0.3894, 0.2047, 0.6599], ["O", 0.3559, 0.7096, 0.9639], ["O", 0.5479, 0.5128, 0.8511], ["O", 0.0867, 0.0927, 0.8137], ["O", 0.5102, 0.4834, 0.9579], ["O", 0.5114, 0.2439, 0.7088], ["Al", 0.4257, 0.1021, 0.6847], ["Be", 0.7917, 0.1197, 0.7187], ["Al", 0.6872, 0.5862, 0.7346], ["O", 0.3226, 0.8613, 0.7647], ["Al", 0.9528, 0.6569, 0.8404], ["O", 0.8042, 0.0003, 0.8067], ["Al", 0.5761, 0.8193, 0.7224], ["O", 0.927, 0.3115, 0.9057], ["O", 0.8325, 0.2908, 0.7113], ["O", 0.1531, 0.2905, 0.6644], ["Al", 0.8051, 0.4054, 0.6894], ["Al", 0.5081, 0.8316, 0.938], ["O", 0.0151, 0.0038, 0.6593], ["O", 0.8338, 0.2146, 0.9605], ["Be", 0.2562, 0.165, 0.8767], ["O", 0.5699, 0.3863, 0.9125], ["Al", 0.4744, 0.4513, 0.7929], ["Al", 0.4751, 0.8276, 0.8798], ["Be", 0.4012, 0.4075, 0.8644], ["Al", 0.4943, 0.3232, 0.9471], ["Be", 0.7011, 0.1904, 0.8391], ["Al", 0.2532, 0.3615, 0.6998], ["O", 0.369, 0.0372, 0.8171], ["O", 0.9709, 0.4862, 0.6663], ["O", 0.7642, 0.1245, 0.7542], ["O", 0.5188, 0.6235, 0.8053], ["Al", 0.2167, 0.6809, 0.9403], ["Be", 0.8299, 0.6645, 0.8955], ["Al", 0.003, 0.9905, 0.8893], ["Al", 0.0529, 0.1769, 0.7439], ["O", 0.9159, 0.9417, 0.8548]]}, "definitions": "The barrier for holes is the channel's valence edge less the insulator's, and that for electrons is the insulator's conduction edge less the channel's. By our own rule, the glass's valence edge passes over one filled level for every 20 anions, which in oxides usually puts it 0.2 to 0.7 eV under the highest, and with nitrogen can put it further. Its conduction edge passes over up to as many empty levels that are spread over fewer than ten atoms.", "run_times": ["r²SCAN and HSE06 on the channel's crystal (4 atoms): 11 s on 16 vCPUs (Intel Xeon).", "melt, quench and vibrations of the glass with PET-MAD, 6 runs (132 atoms): 2,837 to 5,105 s each on 4 vCPUs (AMD EPYC).", "r²SCAN relaxation of the glass in the DFT code, 6 runs (132 atoms): 118 to 275 s each on 16 vCPUs (AMD EPYC).", "levels of the glass in the DFT code, once with HSE06 and twice with dielectric-dependent PBE0, 6 runs (132 atoms): 145 to 341 s each on 16 vCPUs (AMD EPYC, Intel Xeon).", "melt and quench of the insulator on the channel with PET-MAD, 10 runs (309 atoms): 724 to 2,104 s each on 16 vCPUs (AMD EPYC, Intel Xeon).", "r²SCAN relaxation of the stack in the DFT code, 10 runs (399 atoms): 314 to 657 s each on 16 vCPUs (AMD EPYC, Intel Xeon)."]}